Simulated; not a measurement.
{"material": "amorphous SiO₂/largely crystalline HfO₂ with an oxide layer of 50% Ge and 50% In", "family": "dipole layers between amorphous silica and largely crystalline hafnia", "design": {"dopant": "In", "codopant": "Ge", "share": 50}, "added_cations_1e14_per_cm2": {"Ge": 3.63, "In": 3.63}, "method": "Learned potentials made this structure. NEP89 quenched the two films, and PET-MAD relaxed them, and then, with every mass set to 25 u, melted the middle of the stack at 5000 K, held it at 3200 K for 4.5 ps, cooled it to 1400 K in 9 ps and then to 100 K, and relaxed it. r²SCAN at 500 eV (PAW, Γ point, dipole correction) then relaxed it for up to 12 steps, towards 0.12 eV/Å. Atoms tagged 0 stayed where the potentials put them, and those tagged 2 moved as one body. The undoped stacks' and crystalline oxides' values were calculated beforehand in the DFT code, with the same PAW files. A threshold shift is the vacuum step of a blank, which is the same stack with a layer of HfO₂, less this stack's.", "check_against_measurements": "This method missed its check: for six elements, differences between mean shifts were 0.32 V off, where 0.25 was allowed and predicting no change gives 0.44. That supports a large change's direction, and not its size. The other quantities are unchecked. No measured shift was compared for Ge. No measured shift was compared for In.", "limits": "There is no silicon channel, gate metal or fixed charge, and the layer was put at the interface by hand. The potentials have no explicit long-range electrostatics. PET-MAD's energies favour large dipoles more than r²SCAN's do, so it probably exaggerates differences between layers. The slab's free faces can set its gap. The melt's height is fixed by an assumed volume for each oxide, which the added thickness mostly repeats.", "note": "This is one small glass. Its step scatters from glass to glass by 0.6 to 1.2 V, depending on the layer, so only the mean of many is a prediction. A state's shares are as the DFT code divides it among the atoms, and another division would give other shares.", "zero_of_the_shifts": "The blank only adds HfO₂ to HfO₂, which should shift nothing, yet its vacuum step lies 0.26 ± 0.05 V from that of the stack with no layer, for an unknown cause. So the zero of these shifts is unsure by about that much, and those from the blank were mostly more negative than the measured ones. This layer's mean shift is negative from the blank and positive from the stack with no layer, so the calculation doesn't show which way it moves a threshold.", "threshold_shift_of_all_cells_V": {"mean": -0.031, "standard_error": 0.067, "cells": 126, "mean_from_the_stack_with_no_layer": 0.234}, "r2SCAN": {"vacuum_step_hafnia_less_silica_eV": -1.687, "slab_gap_eV": 3.172, "highest_filled_state_shares": {"Si": 0.0, "O": 0.96, "Hf": 0.03, "Ge": 0.0, "In": 0.0}, "lowest_empty_state_shares": {"Si": 0.01, "O": 0.56, "Hf": 0.06, "Ge": 0.02, "In": 0.35}, "threshold_shift_V": 0.282, "largest_force_left_eV_per_angstrom": 0.089, "dopants": {"Ge": {"effective_coordination_number": 3.96, "oxygen_bond_angstrom": 1.756, "share_of_its_oxygens_on_Si": 0.47, "share_of_its_oxygens_on_Hf": 0.33}, "In": {"effective_coordination_number": 4.41, "oxygen_bond_angstrom": 2.106, "share_of_its_oxygens_on_Si": 0.19, "share_of_its_oxygens_on_Hf": 0.69}}, "Si_O_Si_bridges": 43, "oxygens_on_one_Si": 10, "O_O_bonds": 0}, "structure_from_the_learned_potentials": {"cell_angstrom": [10.5, 10.5, 29.0], "elements": "Si O Si O O Si Si O Si O O O O Si O Si O O O O Si O Si O O Si Si Si O O O O Si O O Si O O O Si O O O Si O Si O O O O O O O Si Si O O O O O O O Si Si Si O Si O O Si O O O Hf O O O Hf Hf O Hf O O O O O O O O O O Hf O O O Hf O O O Hf O O O O O Hf O O O Hf O Hf O Hf Hf O Hf O O O O O Hf Hf O Hf Hf O O O Hf O Hf Hf O O Hf O O O Hf O Hf Hf Ge In O In O O O O O O O O In Ge O O Ge O O In Ge O", "tags": "0000110001101111111110100001111010101101010011010100110011100000000011001221112122121221222111111121221122212212212212111222111122122112212221111111111111111111111111", "positions_angstrom": [[4.75, 7.036, 8.645], [2.42, 5.132, 5.9], [0.911, 1.338, 6.164], [9.968, 1.146, 5.395], [8.163, 0.792, 12.343], [7.121, 5.453, 9.269], [4.015, 5.354, 6.277], [6.361, 6.863, 8.855], [9.177, 10.267, 5.828], [9.966, 7.966, 9.423], [5.376, 10.027, 11.508], [8.077, 5.046, 7.998], [4.955, 2.521, 14.432], [4.357, 0.656, 10.876], [5.963, 4.42, 9.868], [9.545, 8.409, 10.941], [2.113, 4.275, 10.637], [8.361, 5.707, 13.579], [4.463, 0.725, 9.256], [1.931, 8.851, 9.641], [1.419, 4.839, 9.288], [4.184, 5.686, 7.886], [1.881, 9.384, 11.19], [8.884, 2.545, 8.11], [4.571, 6.675, 5.489], [6.017, 2.934, 6.252], [1.333, 4.062, 6.493], [8.126, 1.379, 10.81], [0.238, 9.445, 11.479], [10.338, 4.478, 12.06], [2.801, 0.265, 11.251], [9.097, 10.41, 7.468], [1.488, 4.408, 12.147], [2.568, 8.235, 5.508], [4.267, 6.822, 14.181], [8.727, 3.839, 7.137], [7.904, 0.488, 15.102], [7.005, 0.901, 9.741], [7.56, 3.459, 6.048], [9.606, 5.512, 11.022], [10.188, 4.301, 6.5], [7.618, 2.901, 11.089], [1.618, 2.688, 5.658], [0.97, 7.788, 8.861], [1.802, 6.395, 8.981], [8.379, 1.41, 13.835], [4.386, 8.223, 7.585], [9.931, 1.817, 14.006], [6.209, 0.022, 7.504], [9.515, 1.034, 9.985], [0.701, 8.116, 7.326], [10.209, 9.089, 5.308], [10.332, 5.014, 9.618], [6.04, 3.644, 14.068], [6.171, 10.5, 5.874], [0.667, 1.459, 7.764], [8.059, 5.624, 10.582], [6.37, 7.504, 12.558], [4.682, 7.754, 10.191], [5.818, 1.536, 5.413], [7.659, 10.104, 5.298], [1.819, 3.884, 8.014], [4.148, 8.184, 5.962], [5.887, 1.155, 8.614], [1.2, 8.951, 6.022], [4.926, 4.071, 5.86], [9.696, 1.158, 8.354], [5.078, 9.391, 5.373], [9.876, 6.983, 11.686], [6.048, 3.408, 11.163], [1.77, 10.483, 6.034], [5.759, 2.565, 7.823], [9.431, 7.857, 19.414], [4.208, 2.485, 23.277], [0.208, 9.488, 21.689], [3.335, 6.0, 16.837], [8.308, 3.416, 16.809], [2.586, 9.498, 19.647], [6.874, 7.735, 22.175], [7.511, 9.566, 17.664], [4.211, 5.983, 23.276], [3.065, 0.735, 23.699], [4.162, 0.436, 19.412], [5.507, 7.733, 23.647], [1.032, 5.886, 17.941], [0.21, 5.987, 21.689], [5.458, 9.487, 21.691], [6.142, 4.785, 15.207], [0.255, 4.234, 23.644], [7.984, 2.485, 21.886], [7.986, 5.985, 21.884], [2.663, 4.556, 18.269], [3.799, 5.382, 19.545], [4.304, 8.394, 19.098], [2.073, 5.718, 12.84], [5.231, 6.67, 19.526], [0.339, 4.149, 15.234], [6.489, 3.853, 19.905], [8.314, 4.235, 23.697], [0.055, 6.242, 19.636], [5.456, 2.486, 21.69], [3.066, 7.736, 23.698], [1.431, 4.238, 20.012], [9.254, 1.203, 18.98], [0.205, 2.484, 21.686], [9.46, 2.484, 23.274], [3.064, 4.236, 23.702], [4.12, 3.112, 18.066], [5.506, 4.234, 23.646], [9.462, 9.484, 23.277], [6.828, 0.632, 20.05], [9.459, 5.984, 23.274], [0.258, 0.736, 23.646], [1.436, 0.702, 17.024], [1.623, 4.235, 22.173], [2.736, 9.486, 21.887], [1.538, 7.456, 16.726], [5.458, 5.984, 21.689], [1.637, 7.716, 20.1], [6.864, 7.926, 20.067], [9.451, 4.475, 19.358], [8.316, 0.737, 23.701], [4.21, 9.485, 23.276], [6.873, 0.735, 22.176], [10.081, 7.717, 16.494], [8.177, 9.377, 19.578], [5.188, 6.582, 15.896], [1.462, 0.689, 19.99], [2.733, 2.486, 21.888], [2.737, 5.984, 21.887], [0.111, 2.553, 19.57], [5.506, 0.737, 23.648], [1.623, 0.734, 22.172], [8.753, 8.976, 15.834], [1.95, 1.713, 15.378], [7.985, 9.485, 21.893], [1.625, 7.735, 22.173], [10.098, 0.08, 16.523], [8.316, 7.732, 23.701], [0.257, 7.736, 23.645], [6.872, 4.235, 22.173], [6.076, 1.378, 17.576], [5.171, 9.866, 17.791], [5.422, 2.058, 19.513], [7.698, 7.298, 13.699], [8.822, 4.432, 15.042], [8.862, 8.61, 13.885], [4.361, 2.113, 16.259], [1.788, 7.77, 14.842], [1.272, 2.512, 17.937], [4.964, 2.162, 11.257], [7.145, 7.496, 15.408], [5.83, 4.199, 12.561], [7.946, 8.83, 10.857], [2.606, 8.388, 12.239], [1.825, 3.072, 12.992], [8.24, 1.303, 17.121], [6.126, 8.475, 11.127], [7.568, 2.874, 14.041], [6.208, 6.049, 17.9], [2.721, 7.19, 13.495], [3.575, 0.32, 16.847], [1.796, 9.218, 17.773], [7.616, 4.566, 18.358], [0.889, 2.719, 14.419], [4.953, 8.45, 16.532]]}, "structure_after_r2SCAN": {"cell_angstrom": [10.5, 10.5, 29.0], "elements": "Si O Si O O Si Si O Si O O O O Si O Si O O O O Si O Si O O Si Si Si O O O O Si O O Si O O O Si O O O Si O Si O O O O O O O Si Si O O O O O O O Si Si Si O Si O O Si O O O Hf O O O Hf Hf O Hf O O O O O O O O O O Hf O O O Hf O O O Hf O O O O O Hf O O O Hf O Hf O Hf Hf O Hf O O O O O Hf Hf O Hf Hf O O O Hf O Hf Hf O O Hf O O O Hf O Hf Hf Ge In O In O O O O O O O O In Ge O O Ge O O In Ge O", "tags": "0000110001101111111110100001111010101101010011010100110011100000000011001221112122121221222111111121221122212212212212111222111122122112212221111111111111111111111111", "positions_angstrom": [[4.75, 7.036, 8.645], [2.42, 5.132, 5.9], [0.911, 1.338, 6.164], [9.968, 1.146, 5.395], [8.05, 0.716, 12.284], [7.097, 5.439, 9.249], [4.015, 5.354, 6.277], [6.361, 6.863, 8.855], [9.177, 10.267, 5.828], [9.959, 7.938, 9.422], [5.336, 9.993, 11.474], [8.077, 5.046, 7.998], [4.689, 2.451, 14.307], [4.322, 0.625, 10.845], [5.934, 4.404, 9.834], [9.497, 8.363, 10.93], [2.037, 4.209, 10.633], [8.207, 5.604, 13.558], [4.449, 0.71, 9.23], [1.896, 8.882, 9.624], [1.396, 4.832, 9.283], [4.184, 5.686, 7.886], [1.818, 9.386, 11.175], [8.884, 2.545, 8.11], [4.571, 6.675, 5.489], [6.017, 2.934, 6.252], [1.333, 4.062, 6.493], [8.1, 1.37, 10.79], [0.173, 9.42, 11.473], [10.212, 4.394, 12.004], [2.767, 0.248, 11.245], [9.097, 10.41, 7.468], [1.354, 4.327, 12.114], [2.568, 8.235, 5.508], [4.067, 6.705, 14.093], [8.727, 3.839, 7.137], [7.619, 0.357, 15.002], [7.002, 0.878, 9.722], [7.56, 3.459, 6.048], [9.554, 5.486, 10.989], [10.188, 4.301, 6.5], [7.581, 2.889, 11.078], [1.618, 2.688, 5.658], [0.97, 7.788, 8.861], [1.798, 6.392, 9.01], [8.166, 1.304, 13.791], [4.386, 8.223, 7.585], [9.718, 1.698, 14.01], [6.209, 0.022, 7.504], [9.505, 1.042, 9.988], [0.701, 8.116, 7.326], [10.209, 9.089, 5.308], [10.305, 5.022, 9.588], [5.825, 3.534, 14.001], [6.171, 10.5, 5.874], [0.667, 1.459, 7.764], [8.01, 5.605, 10.57], [6.208, 7.4, 12.475], [4.631, 7.726, 10.167], [5.818, 1.536, 5.413], [7.659, 10.104, 5.298], [1.819, 3.884, 8.014], [4.148, 8.184, 5.962], [5.887, 1.155, 8.614], [1.2, 8.951, 6.022], [4.926, 4.071, 5.86], [9.696, 1.158, 8.354], [5.078, 9.391, 5.373], [9.834, 6.94, 11.681], [6.006, 3.391, 11.125], [1.77, 10.483, 6.034], [5.759, 2.565, 7.823], [8.886, 7.643, 19.27], [3.605, 2.32, 23.136], [-0.395, 9.323, 21.547], [2.957, 5.816, 16.72], [7.961, 3.239, 16.75], [2.082, 9.332, 19.548], [6.271, 7.57, 22.033], [7.109, 9.431, 17.556], [3.608, 5.818, 23.134], [2.462, 0.57, 23.557], [3.596, 0.293, 19.262], [4.904, 7.568, 23.505], [0.605, 5.735, 17.802], [-0.393, 5.822, 21.547], [4.856, 9.322, 21.549], [5.938, 4.653, 15.165], [-0.348, 4.069, 23.502], [7.381, 2.32, 21.744], [7.384, 5.82, 21.742], [2.173, 4.363, 18.114], [3.292, 5.156, 19.423], [3.756, 8.208, 19.0], [1.89, 5.649, 12.815], [4.691, 6.482, 19.387], [0.069, 4.066, 15.198], [5.946, 3.692, 19.78], [7.712, 4.07, 23.555], [-0.439, 6.062, 19.473], [4.853, 2.321, 21.548], [2.463, 7.571, 23.556], [0.906, 4.072, 19.872], [8.726, 1.036, 18.909], [-0.398, 2.319, 21.544], [8.857, 2.319, 23.132], [2.461, 4.07, 23.56], [3.636, 2.922, 17.877], [4.903, 4.069, 23.505], [8.86, 9.319, 23.135], [6.239, 0.433, 19.898], [8.856, 5.819, 23.132], [-0.345, 0.571, 23.504], [1.086, 0.557, 16.916], [1.02, 4.07, 22.031], [2.133, 9.321, 21.745], [1.234, 7.307, 16.62], [4.856, 5.819, 21.548], [1.085, 7.553, 19.964], [6.305, 7.778, 19.922], [8.949, 4.307, 19.24], [7.714, 0.572, 23.56], [3.607, 9.32, 23.134], [6.27, 0.57, 22.034], [9.789, 7.586, 16.358], [7.688, 9.199, 19.486], [4.9, 6.418, 15.831], [0.913, 0.531, 19.865], [2.13, 2.321, 21.746], [2.134, 5.819, 21.745], [-0.391, 2.371, 19.435], [4.903, 0.572, 23.506], [1.02, 0.569, 22.03], [8.441, 8.853, 15.772], [1.702, 1.657, 15.336], [7.382, 9.32, 21.751], [1.022, 7.57, 22.031], [9.757, -0.049, 16.459], [7.713, 7.567, 23.559], [-0.346, 7.571, 23.503], [6.269, 4.07, 22.031], [5.626, 1.239, 17.454], [4.734, 9.701, 17.731], [4.882, 1.92, 19.356], [7.471, 7.158, 13.661], [8.532, 4.324, 15.052], [8.598, 8.501, 13.838], [3.948, 1.917, 16.054], [1.587, 7.705, 14.77], [0.799, 2.343, 17.818], [4.947, 2.126, 11.219], [6.842, 7.354, 15.343], [5.715, 4.169, 12.516], [7.891, 8.749, 10.838], [2.517, 8.354, 12.206], [1.642, 2.993, 12.98], [7.783, 1.136, 17.032], [6.07, 8.438, 11.088], [7.338, 2.747, 13.99], [5.749, 5.855, 17.818], [2.533, 7.132, 13.432], [3.229, 0.099, 16.664], [1.397, 9.083, 17.655], [7.13, 4.362, 18.253], [0.64, 2.662, 14.366], [4.607, 8.237, 16.523]]}, "run_times": ["melt and quench of 2 cells with the learned potential PET-MAD, 64 runs (166 atoms): 2,093 to 8,731 s each on 4 vCPUs (AMD EPYC, Intel Xeon).", "r²SCAN relaxation, 128 runs (166 atoms): 123 to 1,197 s each on 16 vCPUs (AMD EPYC, Intel Xeon).", "HSE06 single point, 4 runs (166 atoms): 577 to 977 s each on 16 vCPUs (AMD EPYC, Intel Xeon)."]}